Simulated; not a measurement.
{"formula": "La2Ni2In", "space_group": "P4/mbm", "property": "phonon-limited electrical resistivity", "method": {"name": "Harmonic phonons and their coupling to the electrons by linear response in r²SCAN, without spin–orbit coupling, and then the Boltzmann equation, whose result our own script scales to the converged plasma energy", "program": "dft", "known_error": "In our tests it gave 0.35 to 1.6 times the measured resistivities of 37 compounds, and typically 0.85 times."}, "notes": ["The mesh of phonons stands for a supercell 13 Å wide. The electrons' smearing of 0.4 eV, with which the phonons were calculated, can hide a weak charge-density wave. For the sums over the Fermi surface, the phonons and their coupling were interpolated onto a much denser mesh.", "The resistivity that is given without an axis is the inverse of the conductivity's mean over directions, the mean free path is a mean too, and the plasma energy a root mean square.", "In our tests on 20 superconductors, λ in r²SCAN was typically 1.5 times the value inferred from experiment.", "The remaining notes are on the crystal's structure and ground state.", "A real form can lie above another if it is made at high pressure or temperature. DFT can also misrank two forms, as r²SCAN puts rutile above anatase, and hcp Co above bcc."], "caution": "Some of these results are doubtful; see the notes after them.", "values": {"resistivity_300K_microohm_cm": 67, "resistivity_by_axis_300K_microohm_cm": {"a": 76, "c": 53}, "resistivity_rise_300K_percent_per_K": 0.34, "resistivity_77K_microohm_cm": 15, "resistivity_of_8nm_wire_along_best_of_three_axes_300K_microohm_cm": 63, "current_weighted_mean_free_path_300K_nm": 2.6, "drude_lifetime_300K_fs": 5.5, "electronic_thermal_conductivity_by_wiedemann_franz_300K_W_per_m_K": 11, "plasma_energy_eV": 3.7, "plasma_energy_by_axis_eV": {"a": 3.4, "c": 4.1}, "root_mean_square_fermi_speed_1e6_m_per_s": 0.41, "states_of_both_spins_at_fermi_level_per_eV_per_atom": 0.69, "electron_phonon_coupling_lambda": 0.71, "transport_electron_phonon_coupling": 0.74, "phonon_energy_below_which_half_of_the_transport_coupling_lies_meV": 8.3, "phonon_energy_below_which_half_of_the_resistivity_at_77K_lies_meV": 7.8}, "measured": ["The measured resistivity is 63 μΩ cm, along c, including a residual resistivity of about 16 μΩ cm, at 300 K, by passing current along c, on a single crystal (Maiwald et al., arXiv:2008.06104, 2020).", "A measured resistivity includes scattering by defects, and in a magnet by spins.", "Measured: electron–phonon coupling constant 0.46 (single crystal, by McMillan's formula, McMillan equation).", "Measured: resistivity 63 μΩ cm (tetragonal Mo2FeB2 type, single crystal, along c, 300 K, electrical transport)."], "structure": {"cell": {"a": 7.615, "c": 3.889}, "sites": [["La", "4g", 0.1779, 0.6779, 0], ["Ni", "4h", 0.3834, 0.8834, 0.5], ["In", "2b", 0, 0, 0.5]], "relaxed_in": "r²SCAN", "starting_structure": "a calculated one from the Materials Project"}, "ground_state": {"method": "r²SCAN", "program": "dft", "energy_above_hull_meV_per_atom": 16, "magnetic_order": "none"}, "notes_on_the_results": {"notes": ["In μΩ cm, the resistivity is 1207 times the transport coupling, λ_tr, over the square of the plasma energy in eV, times 0.99 for how fully 300 K excites the phonons, and times 1.02 for the rest: the current favours the states that scatter least, and the bands change within kT of the Fermi level. The rise with temperature and the value at 77 K are by Ziman's formula, which at 77 K lay 10 to 80% above the full Boltzmann equation in our tests.", "The mean free path is so short that a real crystal's resistivity would begin to saturate, below the value given. The wire is a square one along c, the best of three directions at right angles, whose walls scatter every electron diffusely. Wires in other directions may differ: in our two tests on cubic metals, they gave up to 7% more in NiAl, and about twice as much in ReO₃.", "The mean free path isn't scaled to the converged plasma energy, and its convergence with the mesh for the Fermi surface wasn't checked. With an eighth of the points on the mesh for the Fermi surface, the resistivity comes out within 1%, and the wire's differs by 1%. The full mesh's density of states is within 3% of the converged one. The phonons' own mesh wasn't refined. At q = (0.5, 0, 0) and q = (0.5, 0, 0.5) in the reciprocal axes of the cell that is given, where a distortion would double the primitive cell, the phonons are merely interpolated, so an instability there could be missed.", "The remaining notes are on the crystal's structure and ground state.", "The crystal's relaxation began in space group Pbam with 10 atoms in the primitive cell, and ended within 0.03 Å of the higher symmetry of space group P4/mbm.", "The crystal lies 16 meV per atom above another structure of this formula, one built by analogy with a form of Sm₂Ni₂In, in space group Cmmm."]}, "run_times": {"this_property": ["r²SCAN single point, 2 runs (10 atoms): 9 s (54 k-points) and 29 s (400 k-points) on 4 vCPUs (AMD EPYC).", "r²SCAN relaxation (10 atoms, 160 k-points, 4 steps): 19 s on 4 vCPUs (AMD EPYC).", "r²SCAN DFPT electron–phonon coupling with its ground state, Boltzmann resistivity and Eliashberg equations (10 atoms, 216 k-points, 8-point q-mesh, 1,728-point fine k- and q-mesh): 34 min on 60 vCPUs (AMD EPYC).", "Together these used 34 vCPU-hours."]}}